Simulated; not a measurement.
{"formula": "TiCuGa", "space_group": "Imma", "property": "relaxed structure and formation energy", "method": {"name": "r²SCAN", "program": "dft", "known_error": "On alloys and other crystals with few anions or none in our tests, it missed measured formation enthalpies by 0.05 eV per atom and volumes by 1.5% on average. Its competing phases and elements may have used any of our builds. Put on one zero, their energies agreed within 0.13 meV per atom in nine of ten, but about one magnetic run in fifty ended in another state."}, "notes": ["A learned potential took the relaxation's first steps, and DFT finished it. No distortion of lower symmetry was looked for, except any that an order of spins or orbitals brings, so the crystal may be unstable against one.", "The hull is built from a list of measured and predicted phases of these elements, in the same method. Most of those were relaxed by a learned potential and then loosely by DFT, which in a few left the potential's cell as it was.", "In our tests the cohesive energies of 22 transition metals missed by 0.4 eV per atom on average, and a compound carries its elements' errors in proportion.", "The states at the Fermi level are averaged over about 0.1 eV.", "The formation energy is relative to ω-Ti (lower in r²SCAN than its usual form), fcc Cu and α-Ga.", "r²SCAN can give a metal moments that are too large, or that the real one lacks, and can choose the wrong order."], "caution": "Some of these results are doubtful; see the notes after them.", "values": {"formation_energy_eV_per_atom": -0.376, "energy_above_hull_meV_per_atom": 0, "cohesive_energy_eV_per_atom": 4.18, "band_gap_eV": 0.0, "states_at_fermi_level_per_eV_per_atom": 0.48, "unenhanced_sommerfeld_coefficient_mJ_per_K2_per_mol_of_atoms": 1.13, "density_g_per_cm3": 7.04, "volume_Å3_per_atom": 14.24, "magnetic_order": "ferromagnetic", "kind_of_order_is_decided_in_this_method": true, "net_moment_μB_per_formula_unit": 1.3, "dimensions_of_bonding": 3, "is_polar": false, "nearest_neighbours_Å": {"Cu–Cu": 2.45, "Cu–Ga": 2.46, "Ti–Ga": 2.87}, "neighbours": {"Ti": "6 Ga (2 at 2.87 and 4 at 2.89 Å), 6 Cu (2 at 2.88 and 4 at 2.93 Å) and 4 Ti (2 at 2.99 and 2 at 3.07 Å)", "Cu": "2 Cu at 2.45 Å, 4 Ga at 2.46 Å and 6 Ti (2 at 2.88 and 4 at 2.93 Å) [icosahedron]", "Ga": "4 Cu at 2.46 Å, 2 Ga at 2.52 Å and 6 Ti (2 at 2.87 and 4 at 2.89 Å) [icosahedron]"}, "lowest_mixture_of_other_formulas": [{"formula": "Cu2TiGa", "space_group": "Fm-3m", "share_of_atoms": 0.667, "formation_energy_eV_per_atom": -0.265, "structure_is_from": "the Materials Project"}, {"formula": "TiGa", "space_group": "P4/mmm", "share_of_atoms": 0.333, "formation_energy_eV_per_atom": -0.527, "structure_is_from": "the Materials Project"}], "energy_above_that_mixture_meV_per_atom": -23}, "structure": {"cell": {"a": 4.907, "b": 5.041, "c": 6.909}, "sites": [["Ti", "4e", 0, 0.25, 0.6266], ["Cu", "4c", 0.25, 0.25, 0.25], ["Ga", "4a", 0, 0, 0]], "relaxed_in": "r²SCAN", "before_relaxation": {"source": "a calculated one from the Alexandria database", "space_group": "Imma", "cell": {"a": 4.918, "b": 5.114, "c": 6.968}, "sites": [["Ti", "4e", 0, 0.25, 0.6292], ["Cu", "4c", 0.25, 0.25, 0.25], ["Ga", "4a", 0, 0, 0]]}}, "notes_on_the_results": {"notes": ["Another structure of this formula, one built by analogy with a form of HfCuGa, in space group P6_3/mmc, lies 4 meV per atom below the crystal, which counts as a tie, and has nearly the same volume."]}, "run_times": {"relaxation_and_ground_state": ["The learned potential PET-MAD, first guess at the structure, which DFT may not use (6 atoms): 11 s on 4 vCPUs (AMD EPYC).", "r²SCAN single point, 8 runs: from 5 s (6 atoms, 7×7×7 k-mesh, light settings) to 32 s (6 atoms, 10×10×10 k-mesh, spin-polarised) on 4 vCPUs (Intel Xeon), summing to 2.2 min.", "r²SCAN single point, 7 runs (spin-polarised): from 14 s (12 atoms, 192 k-points, light settings) to 49 s (12 atoms, 512 k-points) on 16 vCPUs (Intel Xeon), summing to 2.9 min.", "r²SCAN relaxation, 4 runs (spin-polarised): from 11 s (6 atoms, 8×8×8 k-mesh, 6 steps) to 32 s (12 atoms, 240 k-points, 6 steps) on 16 vCPUs (Intel Xeon), summing to 89 s.", "r²SCAN single point (6 atoms, 7×7×7 k-mesh, spin-polarised, light settings): 91 s on 4 vCPUs (Intel Xeon).", "r²SCAN single point, 2 runs (12 atoms, 192 k-points, spin-polarised, light settings): 10 to 14 s each on 16 vCPUs (Intel Xeon).", "r²SCAN single point with band energies (6 atoms, 1,024 k-points, bands at 369 k-points, spin-polarised): 19 s on 16 vCPUs (Intel Xeon).", "Together these used 97 vCPU-minutes."]}}